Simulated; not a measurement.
{"formula": "NbRh", "space_group": "P2/m", "property": "surface energy and work function", "of": {"face": "(1 0 0)", "terminations": ["Rh, with NbRh at 1.15 Å beneath it as cut", "NbRh, with Nb at 1.21 Å beneath it as cut"]}, "method": {"name": "r²SCAN on a slab", "program": "dft", "known_error": "In our r²SCAN tests, work functions were 0.2 eV too low on average and up to 0.7 (37 faces of 16 crystals), and five elements' mean surface energies within 21% of measurement; compounds' are untested."}, "notes": ["The surface stress is rough: in our test on one face of a metal, it went from 0.8 to 1.9 N/m with the mesh and the thickness.", "The cut breaks 40.2 Nb–Rh (2.75 to 2.82 Å) and 10.0 Rh–Rh (2.87 to 2.91 Å) bonds per nm², for the two new faces together.", "The slab's two sides differ, so its energy and stress are their means, and any pair of numbers is in the order of the terminations.", "The slab is bare and stoichiometric. A learned potential (PET-OMat) chose its cut and starting positions, from which r²SCAN relaxed it, with its middle held. A reconstruction may have been missed, and no other thickness was tried.", "The remaining notes are on the crystal's structure and ground state.", "A real form can lie above another if it is made at high pressure or temperature. DFT can also misrank two forms, as r²SCAN puts rutile above anatase, and hcp Co above bcc."], "caution": "The crystal's structure or ground state is in some doubt; see the notes after the results.", "values": {"mean_surface_energy_J_per_m2": 2.4, "work_function_eV": [4.47, 4.47], "mean_tensile_surface_stress_averaged_over_directions_N_per_m": 2.4, "outer_atoms_move_out_from_slab_middle_A": [{"Rh": -0.2}, {"Rh": -0.08, "Nb": -0.15}]}, "structure": {"cell": {"a": 4.867, "b": 2.838, "c": 7.017, "beta": 104.02}, "sites": [["Nb", "1a", 0, 0, 0], ["Nb", "2m", 0.2553, 0, 0.6654], ["Rh", "1e", 0.5, 0.5, 0], ["Rh", "2n", 0.2558, 0.5, 0.3331]], "relaxed_in": "r²SCAN", "starting_structure": "a calculated one from the Materials Project", "slab": {"atoms": 18, "thickness_A": 14.2, "surface_cell": {"a": 2.84, "b": 7.02, "gamma": 90.0}}}, "ground_state": {"method": "r²SCAN", "program": "dft", "energy_above_hull_meV_per_atom": 18, "magnetic_order": "none"}, "notes_on_the_results": {"notes": ["Another cut of this face gives 2.39 J/m².", "The remaining notes are on the crystal's structure and ground state.", "Another structure of this formula, a measured one (COD 2310202) in space group P4/mmm, lies 18 meV per atom below the crystal."]}, "run_times": {"this_property": ["The learned potential PET-OMat, first guess at the structure, which DFT may not use (6 atoms): 10 s on 4 vCPUs (Intel Xeon).", "The learned potential PET-OMat, screening and relaxations of candidate slabs, 3 runs (at most 112 atoms): from 41 s (1 face) to 2.3 min (14 faces) on 16 vCPUs (AMD EPYC), summing to 3.7 min.", "r²SCAN relaxation in a fixed cell, 6 runs (cell with vacuum): from 14 s (12 atoms, 104 k-points, 6 steps) to 3.3 min (48 atoms, 39 k-points, 6 steps) on 16 vCPUs (AMD EPYC), summing to 7.8 min.", "r²SCAN single point, 11 runs: from 17 s (6 atoms, 2,400 k-points) to 2.5 min (48 atoms, 80 k-points, cell with vacuum) on 16 vCPUs, summing to 9.8 min.", "Together these used 5.7 vCPU-hours.", "These runs were for 6 cuts of its faces together."]}}